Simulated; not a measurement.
{"formula": "LiPb2BiO4", "space_group": "Pmmn", "property": "effective masses", "method": {"name": "r²SCAN+rVV10 without spin–orbit coupling or phonons, as the bare bands' conductivity masses, averaged over each edge's carriers at 300 K", "program": "The DFT code and BoltzTraP2 26.3.1", "known_error": "In our tests against HSE06 with spin–orbit coupling, r²SCAN's mean masses were 8% off for the electrons of 12 semiconductors and 13% off for the holes of nine, which were mostly too light."}, "notes": ["The layers lie in the ab plane.", "A carrier's mass is the harmonic mean over directions.", "The distance to the next band is the least at one k-point, among the states within 0.1 eV of the edge.", "Coordinates of k are in the reciprocal axes of the conventional cell.", "The remaining notes are on the crystal's structure and ground state.", "Without spin–orbit coupling, a wide gap in r²SCAN+rVV10 of an oxide of Bi is typically within about 10% of the measured edge of absorption."], "values": {"electron_mass_mₑ": 0.63, "electron_masses_by_direction_mₑ": {"along b": 0.39, "along c": 0.72, "along a": 1.3}, "electron_mass_within_layers_mₑ": 0.6, "electron_density_of_states_mass_mₑ": 0.71, "effective_density_of_conduction_states_at_300_K_per_cm3": 1.5e+19, "conduction_bottom_at": "Γ", "distance_to_the_next_conduction_band_eV": 0.48, "hole_mass_mₑ": 2.0, "hole_masses_by_direction_mₑ": {"along a": 1.4, "along c": 1.4, "along b": 9.8}, "hole_mass_within_layers_mₑ": 2.4, "hole_density_of_states_mass_mₑ": 4.1, "effective_density_of_valence_states_at_300_K_per_cm3": 2.1e+20, "valence_top_at": "zone-boundary point k = (0, 0, 0.5)", "distance_to_the_next_valence_band_eV": 0.0}, "structure": {"origin_choice": 2, "cell": {"a": 4.288, "b": 7.246, "c": 9.704}, "sites": [["Li", "2a", 0.25, 0.25, 0.197], ["Pb", "4e", 0.25, 0.0116, 0.6675], ["Bi", "2b", 0.25, 0.75, 0.0904], ["O", "2a", 0.25, 0.25, 0.8369], ["O", "2b", 0.25, 0.75, 0.7767], ["O", "4e", 0.25, 0.5215, 0.2264]], "relaxed_in": "r²SCAN+rVV10", "starting_structure": "a calculated one from the Alexandria database"}, "ground_state": {"method": "r²SCAN+rVV10", "program": "dft", "energy_above_hull_meV_per_atom": 77, "magnetic_order": "none"}, "run_times": {"this_property": ["r²SCAN+rVV10 single point with band energies, 6 runs (16 atoms, 36 k-points): from 8 s (bands at 81 k-points) to 22 s (bands at 320 k-points) on 16 vCPUs (Intel Xeon), summing to 89 s.", "BoltzTraP2, band interpolation and Boltzmann transport (16 atoms, 4 bands, 497 irreducible k-points): 10 s on 4 vCPUs (Intel Xeon).", "Together these used 24 vCPU-minutes."]}}